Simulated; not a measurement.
{"formula": "Rb2Au2UTe4", "space_group": "C2/m", "property": "electric field gradients and quadrupole couplings", "method": {"name": "r²SCAN+rVV10", "program": "dft", "known_error": "These runs use the DFT code's usual PAW data, as the ground state did."}, "notes": ["The gradients are for atoms at rest. Vzz is the tensor's principal value of largest size. A coupling is the size of eQVzz/h, for the isotope's tabulated quadrupole moment Q (Stone, IAEA, INDC(NDS)-0833, 2021). A site's number counts its element's sites in the structure's order.", "Spin–orbit coupling is left out, which can move the gradients at and beside Au, U and Te. In our tests it moved some heavy elements' by next to nothing, and Bi's in Bi₂Se₃ by over half.", "The gradients are those of the magnetic state, whose order, uneven filling of the orbitals or slight distortion can give a site a gradient or an asymmetry that the structure's symmetry forbids. Where it makes a site's atoms differ, the largest is given. An NQR line leaves out the hyperfine field of that order, which would split it.", "The remaining notes are on the crystal's structure and ground state.", "A partly filled 5f shell has several states in r²SCAN, and a calculation can end in one that is up to 0.1 eV per atom above the lowest, with another gap and another ranking of the magnetic orders. In our tests, r²SCAN's volumes for metals with moments on uranium ran from 4% too small to 7% too large.", "DFT can miss strong correlation in the 5f bands of uranium, so the real states at the Fermi level may be quite different.", "r²SCAN+rVV10 can give a metal moments that are too large, or that the real one lacks, and can choose the wrong order."], "caution": "Some of these results are doubtful; see the notes after them.", "structure": {"cell": {"a": 17.645, "b": 4.586, "c": 8.152, "beta": 111.48}, "sites": [["Rb", "4i", 0.1413, 0, 0.5925], ["Au", "4i", 0.3676, 0, 0.7809], ["U", "2a", 0, 0, 0], ["Te", "4i", 0.1939, 0, 0.1506], ["Te", "4i", 0.4829, 0, 0.2434]], "relaxed_in": "r²SCAN+rVV10", "starting_structure": "a calculated one from the Alexandria database"}, "values": {"sites": {"Rb": {"Vzz_1e21_V_per_m2": 1.11, "asymmetry": 0.63, "isotope": "87Rb", "quadrupole_coupling_size_MHz": 3.59, "highest_NQR_line_MHz": 1.91}, "Au": {"Vzz_1e21_V_per_m2": 39.3, "asymmetry": 0.29, "Vzz_axis": "at 83° to its shortest bond (to Te)", "isotope": "197Au", "quadrupole_coupling_size_MHz": 520, "highest_NQR_line_MHz": 264}, "U": {"Vzz_1e21_V_per_m2": null}, "Te1": {"Vzz_1e21_V_per_m2": 27.1, "asymmetry": 0.99}, "Te2": {"Vzz_1e21_V_per_m2": 26.8, "asymmetry": 0.15}}}, "ground_state": {"method": "r²SCAN+rVV10", "program": "dft", "energy_above_hull_meV_per_atom": 27, "magnetic_order": "antiferromagnetic"}, "notes_on_the_results": {"notes": ["In 10²¹ V/m², Vzz comes out as +12.0 (asymmetry 0.90) at U. That isn't given as a value, since the f shell may be partly filled, and this calculation can't be relied on for which of its orbitals are filled.", "By Löwdin's projections in the DFT code, Au's d orbitals hold 9.73 electrons, and dxy + dx²−y² − (dxz + dyz)/2 − dz² is −0.07, with z along the axis of Vzz. These counts move charge from anions to cations, so they compare only between sites with like neighbours, and to about 0.03 electron. A positive imbalance makes Vzz more positive, but uneven p orbitals, which aren't counted, often outweigh it.", "The gradient at Au is less sure than the known error says. Those of linear gold(I) were 11 to 38% too small, and those of square-planar gold(III) up to 1.9 mm/s off, most of all where the measured one is near zero.", "At Rb, Te1 and Te2, a coarser mesh of k-points may change the gradient by up to a quarter, or by 0.04 × 10²¹ V/m² where it is small.", "Where the asymmetry is near 1, Vzz's sign and axis say little.", "The remaining notes are on the crystal's structure and ground state.", "The ground state's moments on uranium are the spins alone, without the orbital moments that spin–orbit coupling brings. The real moments on uranium, and their order, may be quite different, and in many such metals they vanish."]}, "run_times": {"this_property": ["r²SCAN+rVV10 single point with electric field gradients (18 atoms, 400 k-points, spin-polarised): 11 min on 16 vCPUs (Intel Xeon).", "r²SCAN+rVV10 single point with electric field gradients on a coarser k-mesh as a check (18 atoms, 180 k-points, spin-polarised): 4.1 min on 16 vCPUs (Intel Xeon).", "r²SCAN+rVV10 single point (18 atoms, 216 k-points, spin-polarised): 8.6 min on 16 vCPUs (Intel Xeon).", "Together these used 6.3 vCPU-hours."]}}